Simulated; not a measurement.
{"formula": "NaPbVCl6", "space_group": "P312", "property": "magnetic ground state among collinear orders", "method": {"name": "r²SCAN+U+rVV10 (U = 1 eV on V)", "program": "dft", "known_error": "On oxides and halides with a U in our tests, it told rightly whether a magnet has a net moment or is an antiferromagnet in 158 of 184, missed measured ordered moments by 0.3 μB on average, and gave an order to 10 of 11 that really have none. Its competing phases and elements may have used any of our builds. Put on one zero, their energies agreed within 0.13 meV per atom in nine of ten, but about one magnetic run in fifty ended in another state."}, "notes": ["The moments are spins alone, and a site's is that within a sphere whose radius is about 0.4 of its atom's shortest bond.", "The values with spin–orbit coupling rest on a further run, with no atom moved and the spins started along c. All the others leave it out.", "In our tests on five chlorides and bromides, the gap in r²SCAN with a U was up to 1.5 eV too narrow."], "caution": "Some of these results are doubtful; see the notes after them.", "values": {"magnetic_order": "antiferromagnetic", "kind_of_order_is_decided_in_this_method": false, "net_moment_μB_per_formula_unit": 0.0, "site_moments_μB": {"V": [1.76, -1.76]}, "with_spin_orbit": {"sizes_of_spin_moments_μB": {"V": 1.75}}, "without_it_on_the_same_k_points": {"sizes_of_spin_moments_μB": {"V": 1.76}}, "list_of_orders": [{"order": "the ground state's order (spins opposed in all of the V–V pairs at 5.98 Å and none at 6.66 Å)", "energy_meV_per_magnetic_atom": -0.5}, {"order": "spins opposed in all of the V–V pairs at 5.98 Å and 2/3 at 6.66 Å", "energy_meV_per_magnetic_atom": -0.4}, {"order": "parallel spins", "energy_meV_per_magnetic_atom": 0}, {"order": "spins opposed in none of the V–V pairs at 5.98 Å and 2/3 at 6.66 Å", "energy_meV_per_magnetic_atom": 0.2}]}, "structure": {"cell": {"a": 6.665, "c": 5.978}, "sites": [["Na", "1a", 0, 0, 0], ["Pb", "1d", "1/3", "2/3", 0.5], ["V", "1e", "2/3", "1/3", 0], ["Cl", "6l", 0.3679, 0.0434, 0.7692]], "relaxed_in": "r²SCAN+U+rVV10 (U = 1 eV on V)", "starting_structure": "a calculated one from the Alexandria database"}, "ground_state": {"method": "r²SCAN+U+rVV10", "program": "dft", "energy_above_hull_meV_per_atom": 44}, "notes_on_the_results": {"notes": ["By their coarse meshes of k-points, the list's energies can be several meV off.", "The lowest orders that were compared lie within 1 meV per magnetic atom of each other, so in this method the crystal would order only below about 10 K, if at all, unless other pairs of spins couple more strongly.", "The magnetic order is undecided, since the lowest states are too close to rank with confidence. One of them has a net moment of 2.0 μB per formula unit, and the values are for another. Spins are opposed in all of the V–V pairs at 5.98 Å and in none at 6.66 Å. The spins form alternating (001) layers, 6.0 Å apart.", "This is the lowest state found from five collinear starts. The list's distances and energies, per V, are from rougher runs with fewer k-points, on the structure relaxed from parallel spins. With the full k-points, and relaxed only where that promised a gain, this state lies 0.5 meV per V below parallel spins. Relaxing this order promised next to no gain, so its structure is the one to which the parallel start relaxed. The gap depends on the order: in r²SCAN+U+rVV10 and on the same k-points, another state, with a net moment of 2.0 μB per formula unit, has a gap that is 0.22 eV narrower. The list leaves out the state without moments, which lies at +1986.", "The electrons with a U may settle in several states, and this is the lowest that a search found in this cell."]}}